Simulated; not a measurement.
{"material": "ZrO2 with Y on 6.25% of the cation sites and compensating vacancies on 1.56% of the O sites, as a (111) film at -3% biaxial strain", "wanted": "its permittivity, stiffness and piezoelectric constants", "series": ["Fluorite oxides with 2 Y on cation sites and 1 anion vacancy, in a cell of 32 formula units, as a (111) film at -3% strain: the host changes", "ZrO2 with 2 X on cation sites and 1 anion vacancy, in a cell of 32 formula units, as a (111) film at -3% strain: the element X changes", "ZrO2 with 2 Y on cation sites and 1 anion vacancy, in a cell of 32 formula units, as a (111) film: the strain changes"], "method": "Plane-wave PAW DFT in our DFT code, at 0 K, in a neutral periodic cell of 32 formula units, Zr30Y2O63, with a smooth cutoff centred at 570 eV (510 in HSE06). Structures were searched with the learned potential PET-MAD, and relaxed on the forces of r²SCAN+rVV10. The cations are in one fixed quasi-random arrangement. Vacancies and guest anions are on the lowest sites that a search of each stress-free phase found. The search for the tetragonal phase leans against forms in which Hf and Zr lose their eighth bond, so such a form can lie lower. The film is a bulk cell with no surfaces, whose plane is held at this strain from the same composition's stress-free polar phase (positive is tensile). It can stretch and shear out of that plane. The other phases are clamped to that plane, each in the lowest of the orientations that fit it best. One that wasn't found may last in an orientation that fits less well. Values in r²SCAN, PBEsol and LDA are each relaxed again in that functional, on its own lattice. Gaps are between the last filled and the first empty level on four k-points that include Γ, after a search for lower electronic states, and HSE06's are on the r²SCAN+rVV10 structures. Optical permittivities and Born charges are by perturbation theory, on k-points that our DFT code refines. The ions' harmonic response, the stiffness and the Berry phases are by finite differences on the k-point (¼, ¼, ¼).", "definitions": "Permittivities are relative and at fixed strain, stiffnesses are at fixed field, and piezoelectric constants are the proper ones. All are those of one domain, with no part from moving walls, hopping defects or a change of phase. Axes 1, 2 and 3 are x, y and z, which lie along or near each cell's a, b and c. In the polar phase a is the long axis, and c points along the polarisation as counted from the fluorite structure. The tetragonal phase has a cell like the fluorite's, and its fourfold axis is that of its largest shift, which is usually a. d33f is along the normal of the film, with the plane across it clamped. A mean is a third of the trace. Stiffnesses are the slopes of the stress in the strained state, and C13 is that of σ3. The effective polar frequency is that at which one vibration with all the Born charges' strength would give the ions' part of the permittivity. The shifts are means along axis 3, for a field or a strain along it, and linearity is tested only there. Coordinations are Hoppe's effective ones.", "known_errors": ["Mean errors of r²SCAN+rVV10 against measurements at room temperature, with marks that were set beforehand: monoclinic and polar fluorites' static permittivity, 17% on 4 values (mark 25%); bulk yttria-stabilised zirconia's static permittivity, 21% on 4 values (mark 20%) and 44% on 1 change with doping, which misses; doped tetragonal and cubic films' static permittivity, 41% on 6 values (mark 25%), which misses; yttria-stabilised zirconia's optical permittivity, 9% on 1 value (mark 10%).", "For HfO2 and its alloys alone, the sizes were off by these amounts: static permittivity −31 to +145% (8 values).", "For ZrO2 and its alloys alone, the sizes were off by these amounts: static permittivity −11 to +27% (6 values); optical permittivity +9% (1 value).", "Laboratories differ by up to about half on these permittivities. Stiffnesses, piezoelectric constants, strained films and uncompensated vacancies weren't checked against measurements.", "Against denser k-meshes, in one or two doped cells, the semilocal permittivities, stiffnesses and e33 moved by 0.2% at most, and the shears' e by under 2%, but the one k-point splits tetragonal HfO2's two equal principal values by up to 6%.", "In 16 polar cells VASP, along our DFT code's patterns of shifts, differed on average by 2.9% in the ions' part of ε33, 3.7% in e33 and 0.6% in C33.", "In 3 doped hafnias, the standard deviation between two or three quasi-random arrangements was 0 to 2% in the monoclinic phase's mean static permittivity, 1 to 5% in the polar one's, 18 to 39% in the tetragonal one's and 7 to 43% in e33.", "In 5 doped zirconias, the standard deviation between two or three quasi-random arrangements was 0 to 1% in the monoclinic phase's mean static permittivity, 1 to 10% in the polar one's, 2 to 7% in the tetragonal one's and 3 to 32% in e33."], "doubts": ["Some of these results are doubtful; see the notes after them."], "phases": {"polar orthorhombic (Pca2₁)": {"mean_static_permittivity": {"r²SCAN+rVV10": 26.0, "r²SCAN": 27.1, "PBEsol": 27.9}, "static_permittivity_normal_to_the_film": {"r²SCAN+rVV10": 26.0, "r²SCAN": 27.0, "PBEsol": 27.5}, "static_permittivity_11_22_33": {"r²SCAN+rVV10": [20.2, 24.8, 33.0], "r²SCAN": [20.7, 25.9, 34.7], "PBEsol": [21.4, 27.0, 35.3]}, "mean_optical_permittivity": {"r²SCAN+rVV10": 4.98, "r²SCAN": 4.95, "PBEsol": 5.42}, "e33_C_per_m2": {"r²SCAN+rVV10": -2.88, "r²SCAN": -2.4, "PBEsol": -2.75}, "e31_C_per_m2": {"r²SCAN+rVV10": -0.29, "r²SCAN": -0.3, "PBEsol": 0.02}, "e32_C_per_m2": {"r²SCAN+rVV10": -2.53, "r²SCAN": -2.41, "PBEsol": -2.4}, "e15_C_per_m2": {"r²SCAN+rVV10": 0.05, "r²SCAN": 0.04, "PBEsol": 0.09}, "e24_C_per_m2": {"r²SCAN+rVV10": 0.92, "r²SCAN": 0.99, "PBEsol": 1.03}, "d33f_pm_per_V": {"r²SCAN+rVV10": -6.51, "r²SCAN": -7.07, "PBEsol": -6.51}, "C11_C22_C33_GPa": {"r²SCAN+rVV10": [405, 390, 373], "r²SCAN": [387, 394, 390], "PBEsol": [387, 381, 368]}, "C23_C13_C12_GPa": {"r²SCAN+rVV10": [131, 154, 189], "r²SCAN": [136, 146, 178], "PBEsol": [133, 155, 186]}, "C44_C55_C66_GPa": {"r²SCAN+rVV10": [79, 78, 116], "r²SCAN": [75, 70, 109], "PBEsol": [72, 70, 109]}, "gap_eV": {"r²SCAN+rVV10": 3.7, "r²SCAN": 3.79, "PBEsol": 3.3, "HSE06": 4.79}, "lattice_constants_A": {"r²SCAN+rVV10": [5.207, 5.031, 5.081], "r²SCAN": [5.221, 5.043, 5.097], "PBEsol": [5.192, 5.021, 5.072]}, "no_value": {"LDA": "It relaxed to a structure nearer to the tetragonal phase. It ended 0.14 Å rms from the pure tetragonal phase, with 0 atoms over 0.7 Å from its sites, and 10% of the way to the antipolar phase."}, "what_explains_them_in_r²SCAN+rVV10": {"angles_deg": [87.4, 87.7, 87.9], "volume_per_cation_site_A3": 33.19, "density_g_per_cm3": 6.132, "by_element": {"Y": {"coordination": 6.4, "bond_A": 2.239, "bader_charge_e": 2.23, "mean_born_charge_e": 4.0, "shift_against_O_pm_per_MV_per_cm": 1.56, "shift_against_O_pm_per_percent_of_strain": -2.66}, "Zr": {"coordination": 6.6, "bond_A": 2.122, "bader_charge_e": 2.68, "mean_born_charge_e": 5.34, "shift_against_O_pm_per_MV_per_cm": 1.23, "shift_against_O_pm_per_percent_of_strain": -1.83}, "O": {"coordination": 3.4, "bond_A": 2.126, "bader_charge_e": -1.35, "mean_born_charge_e": -2.67}}, "mean_stress_in_the_plane_GPa": -12.0, "anions'_mean_polar_shift_A": 0.274, "vacancies'_and_guest_anions'_sites": [{"what": "anion vacancy", "bonded_sites": ["Y", "Zr", "Zr"], "nearest_dopant_A": 2.0}], "effective_polar_frequency_per_cm": 298, "ions'_part_of_the_permittivity_33": {"linear": 28.1, "between fields of ±1 MV/cm": 28.5}, "with_the_ions_clamped": {"e33_C_per_m2": 0.62, "C33_GPa": 454}, "ions'_part_of_e33_C_per_m2": {"linear": -3.5, "between strains of ±0.5%": -3.5}}}, "tetragonal (P4₂/nmc)": {"orientation": "It has its fourfold axis at about 55° to the film's normal.", "mean_static_permittivity": {"r²SCAN+rVV10": 40.1, "r²SCAN": 26.6, "PBEsol": 27.8, "LDA": 30.8}, "static_permittivity_normal_to_the_film": {"r²SCAN+rVV10": 54.9, "r²SCAN": 27.6, "PBEsol": 29.8, "LDA": 36.5}, "static_permittivity's_principal_values": {"r²SCAN+rVV10": [19.5, 30.8, 70.1], "r²SCAN": [18.1, 29.8, 32.1], "PBEsol": [19.2, 30.1, 34.3], "LDA": [21.9, 29.7, 40.9]}, "mean_optical_permittivity": {"r²SCAN+rVV10": 4.97, "r²SCAN": 4.84, "PBEsol": 5.29, "LDA": 5.48}, "gap_eV": {"r²SCAN+rVV10": 4.56, "r²SCAN": 4.32, "PBEsol": 3.86, "LDA": 3.98, "HSE06": 5.67}, "lattice_constants_A": {"r²SCAN+rVV10": [5.212, 5.08, 5.091], "r²SCAN": [5.295, 5.132, 5.151], "PBEsol": [5.256, 5.11, 5.128], "LDA": [5.112, 5.022, 5.03]}, "share_of_Hf_and_Zr_with_eight_bonds_of_those_that_vacancies_allow": {"r²SCAN+rVV10": 0.69, "r²SCAN": 0.19, "PBEsol": 0.23, "LDA": 0.91}, "what_explains_them_in_r²SCAN+rVV10": {"angles_deg": [86.8, 87.6, 87.3], "volume_per_cation_site_A3": 33.58, "density_g_per_cm3": 6.061, "by_element": {"Y": {"coordination": 7.7, "bond_A": 2.307, "bader_charge_e": 2.26, "mean_born_charge_e": 4.0, "shift_against_O_pm_per_MV_per_cm": 1.22}, "Zr": {"coordination": 6.6, "bond_A": 2.142, "bader_charge_e": 2.69, "mean_born_charge_e": 5.36, "shift_against_O_pm_per_MV_per_cm": 1.79}, "O": {"coordination": 3.4, "bond_A": 2.15, "bader_charge_e": -1.35, "mean_born_charge_e": -2.68}}, "mean_stress_in_the_plane_GPa": -4.4, "anions'_mean_tetragonal_shift_along_a_b_c_A": [0.24, 0.01, 0.03], "vacancies'_and_guest_anions'_sites": [{"what": "anion vacancy", "bonded_sites": ["Zr", "Zr", "Zr", "Zr"], "nearest_dopant_A": 4.0}], "effective_polar_frequency_per_cm": 227, "ions'_part_of_the_permittivity_33": {"linear": 42.6, "between fields of ±1 MV/cm": 43.2}}}, "monoclinic (P2₁/c)": {"not_found": "It relaxed to a structure nearer to the tetragonal phase. It ended 0.35 Å rms from the pure tetragonal phase, with 3 atoms over 0.7 Å from its sites, and 41% of the way to the monoclinic phase."}}, "changes": {"from": "ZrO2 with Y on 6.25% of the cation sites and compensating vacancies on 1.56% of the O sites, as a (111) film at 0% biaxial strain", "the polar phase's static permittivity normal to the film": {"r²SCAN+rVV10": 0.9, "r²SCAN": 1.2, "PBEsol": 1.1, "methods_agree_on_the_sign": "yes"}, "the polar phase's e33, in C/m²": {"r²SCAN+rVV10": -1.44, "r²SCAN": -1.17, "PBEsol": -1.43, "methods_agree_on_the_sign": "yes"}, "the polar phase's d33 with its plane clamped, in pm/V": {"r²SCAN+rVV10": -4.68, "r²SCAN": -5.18, "PBEsol": -4.94, "methods_agree_on_the_sign": "yes"}, "the tetragonal phase's static permittivity normal to the film, with its fourfold axis at about 55° to the film's normal": {"r²SCAN+rVV10": 15.3, "r²SCAN": -15.6, "PBEsol": -11.4, "LDA": 2.0, "methods_agree_on_the_sign": "no"}}, "r²SCAN+rVV10_structure_of_the_polar_phase": {"cell_A": [[10.409, 0.209, 0.242], [0.164, 10.057, 0.242], [0.164, 0.209, 10.158]], "fractional_positions": {"Y": "0.9913 0.9999 0.9945; 0.7612 0.4864 0.7410", "Zr": "0.9855 0.9926 0.5014; 0.0166 0.7561 0.7537; 0.0179 0.7581 0.2514; 0.9847 0.4931 0.9999; 0.9874 0.4937 0.4966; 0.0135 0.2573 0.7508; 0.0178 0.2592 0.2540; 0.7633 0.9844 0.7480; 0.7670 0.9921 0.2523; 0.7445 0.7676 0.0174; 0.7347 0.7606 0.4972; 0.7653 0.4888 0.2507; 0.7337 0.2591 0.0028; 0.7343 0.2555 0.4978; 0.4893 0.9953 0.9938; 0.4857 0.9967 0.4962; 0.5012 0.7628 0.7434; 0.5146 0.7582 0.2488; 0.4871 0.4918 0.0040; 0.4874 0.4893 0.5017; 0.5151 0.2552 0.7538; 0.5154 0.2575 0.2525; 0.2589 0.9904 0.7490; 0.2647 0.9895 0.2457; 0.2344 0.7574 0.9992; 0.2319 0.7582 0.4983; 0.2639 0.4850 0.7484; 0.2655 0.4890 0.2513; 0.2323 0.2618 0.0051; 0.2339 0.2573 0.4996", "O": "0.8653 0.8533 0.8761; 0.8821 0.8477 0.6254; 0.8711 0.8552 0.3774; 0.8796 0.8502 0.1318; 0.9182 0.5981 0.8256; 0.8226 0.5921 0.5561; 0.9355 0.5857 0.3110; 0.8135 0.5868 0.0683; 0.8721 0.3459 0.8780; 0.8837 0.3512 0.6205; 0.8682 0.3553 0.3759; 0.8839 0.3555 0.1264; 0.9263 0.0864 0.7970; 0.8110 0.0819 0.5654; 0.9317 0.0900 0.3209; 0.8135 0.0936 0.0780; 0.6207 0.8576 0.8707; 0.6294 0.8908 0.6233; 0.6154 0.8909 0.3722; 0.6334 0.9003 0.1243; 0.5799 0.6453 0.5913; 0.6840 0.6606 0.3201; 0.5726 0.6573 0.0656; 0.6137 0.3875 0.8767; 0.6286 0.3814 0.6210; 0.6178 0.3931 0.3730; 0.6334 0.3930 0.1269; 0.6730 0.1418 0.8350; 0.5639 0.1544 0.5724; 0.6802 0.1575 0.3254; 0.5614 0.1597 0.0728; 0.3648 0.8558 0.8719; 0.3799 0.8534 0.6184; 0.3670 0.8531 0.3711; 0.3889 0.8544 0.1185; 0.4459 0.5881 0.8223; 0.3249 0.5933 0.5749; 0.4343 0.5886 0.3204; 0.3198 0.5906 0.0741; 0.3676 0.3543 0.8748; 0.3826 0.3510 0.6244; 0.3703 0.3557 0.3774; 0.3813 0.3521 0.1263; 0.4308 0.0823 0.8119; 0.3148 0.0878 0.5696; 0.4316 0.0878 0.3170; 0.3203 0.0878 0.0652; 0.1205 0.8838 0.8669; 0.1325 0.8930 0.6216; 0.1165 0.8933 0.3726; 0.1405 0.8878 0.1265; 0.1855 0.6512 0.8232; 0.0695 0.6544 0.5751; 0.1827 0.6554 0.3268; 0.0636 0.6611 0.0674; 0.1162 0.3924 0.8734; 0.1348 0.3925 0.6249; 0.1190 0.3916 0.3736; 0.1342 0.4020 0.1258; 0.1760 0.1523 0.8312; 0.0652 0.1593 0.5673; 0.1871 0.1584 0.3225; 0.0730 0.1677 0.0823"}}, "notes_on_the_results": {"doubts": ["In r²SCAN+rVV10, r²SCAN and PBEsol the tetragonal cell has distorted with the cell's own period, and only 19 to 69% of the Hf and Zr that could have eight bonds keep them. That can halve its permittivity. The other methods are in a less distorted form."]}, "run_times": ["one phase's search with PET-MAD, and its r²SCAN+rVV10 relaxations in our DFT code, 3 runs (95 atoms): 616 to 722 s each on 4 vCPUs (AMD EPYC).", "one phase's search with PET-MAD, and its r²SCAN+rVV10 relaxations in our DFT code, 3 runs (95 atoms): 904 to 1,061 s each on 8 vCPUs (AMD EPYC).", "one phase's r²SCAN+rVV10 relaxations in our DFT code as a clamped film, with starts and steps from PET-MAD, 3 runs (95 atoms): 220 to 762 s each on 8 vCPUs (AMD EPYC).", "r²SCAN+rVV10 relaxations and responses to fields and strains, for 2 phases, in our DFT code (95 atoms): 2,311 s on 16 vCPUs (AMD EPYC).", "the phases relaxed again in r²SCAN, in our DFT code, with steps from PET-MAD (95 atoms): 250 s on 8 vCPUs (AMD EPYC).", "r²SCAN relaxations and responses to fields and strains, for 2 phases, in our DFT code (95 atoms): 2,018 s on 16 vCPUs (Intel Xeon).", "the phases relaxed again in PBEsol, in our DFT code, with steps from PET-MAD (95 atoms): 215 s on 8 vCPUs (AMD EPYC).", "PBEsol relaxations and responses to fields and strains, for 2 phases, in our DFT code (95 atoms): 898 s on 16 vCPUs (Intel Xeon).", "the phases relaxed again in LDA, in our DFT code, with steps from PET-MAD (95 atoms): 212 s on 8 vCPUs (AMD EPYC).", "LDA relaxations and responses to fields and strains, for 1 phase, in our DFT code (95 atoms): 309 s on 16 vCPUs (AMD EPYC).", "HSE06 single points in our DFT code, with a search for lower electronic states (95 atoms): 16 s on one H200."]}